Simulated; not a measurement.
{"formula": "Sr2Ca3Ga2", "space_group": "C2/m", "property": "plasma frequency and Fermi velocity", "method": {"name": "r²SCAN", "program": "The DFT code and BoltzTraP2 26.3.1", "known_error": "In our tests on 28 metals, its plasma frequencies missed the measured ones by 13% in the median and were mostly too high, most of all in the magnets Fe and FeSn, at 1.7 and 2.6 times the measured."}, "notes": ["BoltzTraP2 interpolated the bands from 637 irreducible k-points. The sums over the Fermi surface are at 300 K, without spin–orbit coupling. The plasma frequency is Drude's, unscreened. All electrons are taken to have one mean free path λ, which isn't calculated. Correlations that make electrons heavier are left out.", "These are the figures of the magnetic order that is given, and can change much with that order."], "caution": "The crystal's structure or ground state is in some doubt; see the notes after the results.", "values": {"plasma_frequency_eV": 2.73, "rms_fermi_velocity_1e5_m_per_s": 3.45, "resistivity_times_mean_free_path_1e-16_ohm_m2": 27.2, "lowest_plasma_frequency_eV": 1.28, "highest_plasma_frequency_eV": 3.83, "resistivity_times_mean_free_path_along_best_axis_1e-16_ohm_m2": 15.9, "resistivity_times_mean_free_path_along_worst_axis_1e-16_ohm_m2": 76.3, "spin_polarisation_of_current_percent": 18}, "structure": {"cell": {"a": 13.603, "b": 4.206, "c": 9.568, "beta": 114.15}, "sites": [["Sr", "4i", 0.3432, 0, 0.1904], ["Ca", "2a", 0, 0, 0], ["Ca", "4i", 0.1286, 0, 0.4336], ["Ga", "4i", 0.3303, 0, 0.7812]], "relaxed_in": "r²SCAN", "starting_structure": "a calculated one from the Alexandria database"}, "ground_state": {"method": "r²SCAN", "program": "dft", "energy_above_hull_meV_per_atom": 50, "magnetic_order": "ferrimagnetic"}, "notes_on_the_results": {"notes": ["The plasma frequency is 3.83 eV along b, 2.46 at 2° from a and 1.28 at 2° from the normal to the ab plane, with a root mean square of 2.73.", "The resistivity times λ is 15.9 × 10⁻¹⁶ Ω m² along b, 29.3 at 3° from a and 76.3 at 3° from the normal to the ab plane, with a harmonic mean of 27.2.", "The mean plasma frequency is 1.75 eV for the spin of the positive moments and 2.10 eV for the spin of the negative moments, which add in squares. In these sums the two spins have 0.33 and 0.53 states per eV and atom, with root-mean-square velocities of 3.59 and 3.36 × 10⁵ m/s. With one relaxation time, the current's spin polarisation is 18%, in favour of the spin of the negative moments.", "The remaining notes are on the crystal's structure and ground state.", "DFT often gives a metal weak moments that the real one lacks, so this one's may not be real."]}, "run_times": {"this_property": ["r²SCAN single point with band energies, 5 runs (7 atoms, 432 k-points, spin-polarised): from 35 s (bands at 82 k-points) to 53 s (bands at 320 k-points) on 16 vCPUs (AMD EPYC), summing to 3.6 min.", "BoltzTraP2, band interpolation and Boltzmann transport, 3 runs (7 atoms, 11 bands): from 3 s (82 irreducible k-points) to 6 s (637 irreducible k-points) on 4 vCPUs (AMD EPYC), summing to 13 s.", "Together these used 58 vCPU-minutes."]}}